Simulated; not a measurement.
{"formula": "MnFe3", "space_group": "P6_3/mmc", "property": "surface energy and work function", "of": {"face": "(1 0 -1 0)", "termination": "MnFe, with 2 Fe at 0.75 Å beneath it as cut"}, "method": {"name": "r²SCAN on a slab", "program": "dft", "known_error": "In our r²SCAN tests on four faces of Fe and Ni, work functions were 0.25 to 1.0 eV too low, and Fe's mean surface energy matched measurement; other magnets' are untested."}, "notes": ["The slab was started in the crystal's magnetic order, and no other was tried at the face.", "The surface stress is rough: in our test on one face of a metal, it went from 0.8 to 1.9 N/m with the mesh and the thickness.", "The moments are sizes, for each element's outermost atoms, however deep those lie. Each is within a sphere whose radius is about 0.4 of its atom's shortest bond, so a change in that bond at the face changes the value by that alone.", "The cut breaks 37.1 Mn–Fe (2.59 to 2.61 Å) and 18.5 Fe–Fe (2.71 Å) bonds per nm², for the two new faces together.", "The slab is bare and stoichiometric. A learned potential (PET-OMat) chose its cut and starting positions, from which r²SCAN relaxed it. A reconstruction may have been missed, and no other thickness was tried.", "The remaining notes are on the crystal's structure and ground state.", "r²SCAN puts the magnetic metals Cr, Fe and Co too low in energy beside many of their compounds, so one that has been made can seem unstable, most of all where that element is among its competing phases.", "r²SCAN can give a metal moments that are too large, or that the real one lacks, and can choose the wrong order."], "caution": "The crystal's structure or ground state is in some doubt; see the notes after the results.", "values": {"surface_energy_J_per_m2": 1.93, "work_function_eV": 4.42, "tensile_surface_stress_averaged_over_directions_N_per_m": 2.0, "outer_atoms_move_out_from_slab_middle_A": {"Fe": 0.11, "Mn": 0.2}, "moment_within_spheres_of_topmost_atoms_μB": {"Mn": 4.18, "Fe": 2.91}, "their_moment_within_spheres_in_the_crystal_μB": {"Mn": 3.83, "Fe": 2.4}}, "structure": {"cell": {"a": 5.168, "c": 4.175}, "sites": [["Mn", "2c", "1/3", "2/3", 0.25], ["Fe", "6h", 0.8414, 0.6828, 0.25]], "relaxed_in": "r²SCAN", "starting_structure": "a calculated one from the Open Quantum Materials Database", "slab": {"atoms": 24, "thickness_A": 13.4, "surface_cell": {"a": 4.17, "b": 5.17, "gamma": 90.0}}}, "ground_state": {"method": "r²SCAN", "program": "dft", "energy_above_hull_meV_per_atom": 164, "magnetic_order": "ferrimagnetic"}, "notes_on_the_results": {"notes": ["The remaining notes are on the crystal's structure and ground state.", "Another structure of this formula, one from the Materials Project in space group P4/mmm, lies 85 meV per atom below the crystal."]}, "run_times": {"this_property": ["The learned potential PET-OMat, first guess at the structure, which DFT may not use (8 atoms): 12 s on 4 vCPUs (AMD EPYC).", "The learned potential PET-OMat, screening and relaxations of candidate slabs, 3 runs (at most 96 atoms): from 35 s (1 face) to 85 s (12 faces) on 16 vCPUs (AMD EPYC), summing to 2.8 min.", "r²SCAN relaxation in a fixed cell, 4 runs (spin-polarised, cell with vacuum): from 49 s (24 atoms, 63 k-points, 8 steps) to 11 min (64 atoms, 21 k-points, 11 steps) on 16 vCPUs (AMD EPYC), summing to 17 min.", "r²SCAN single point, 8 runs (spin-polarised): from 12 s (8 atoms, 1,936 k-points) to 5.4 min (64 atoms, 55 k-points, cell with vacuum) on 16 vCPUs (AMD EPYC), summing to 12 min.", "Together these used 8.6 vCPU-hours.", "These runs were for 4 cuts of its faces together."]}}